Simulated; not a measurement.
{"formula": "Hf2Ni2Be15", "space_group": "R-3m", "property": "optical response and colour of a metal", "method": {"name": "r²SCAN", "program": "dft", "known_error": "In our tests on 21 metals, its reflectance near 633 nm missed the measured one by 4 percentage points in the median, but by 19 to 28 in copper, TiN and AuAl₂, and in an earlier test by 38 in VN."}, "notes": ["The spectrum is that of independent particles, without local fields or spin–orbit coupling. The free electrons' damping isn't calculated, but taken as 0.1 eV. The transitions between bands are smeared by 0.1 eV, and their lifetimes, which would smooth peaks and dips, are left out.", "A reflectance is a flat surface's at normal incidence, and the colour is that of its mirror reflection in daylight. They and ε are means over polarisations. The film is free-standing and has that mean ε, and the sunlight is AM1.5G. The sphere is far smaller than the wavelength, and a value for a range is a mean over photon energy.", "The lowest plasmon is taken as the first energy at which ε₁ rises through zero with an ε₂ under 2, or under 5 if that zero is sharp. The strongest peak of energy loss can lie far higher. Over 8 eV ε₁ often grazes zero, so the plasmon can be many eV wide, and another zero could have counted. Its energy hasn't been tested against measurement."], "values": {"unscreened_plasma_energy_of_free_electrons_eV": 3.68, "least_unscreened_plasma_energy_over_polarisations_eV": 3.44, "polarisation_of_plasmon_and_onset": "along c", "lowest_plasmon_eV": 19.58, "interband_onset_eV": null, "reflectance_percent": {"450 nm": 48, "550 nm": 56, "633 nm": 61, "650 nm": 61}, "permittivity_at_633_nm": {"ε1": -7.1, "ε2": 17}, "interband_ε2": {"0.5 eV": 101, "0.75 eV": 49, "1 eV": 40, "1.25 eV": 31, "1.5 eV": 25, "2 eV": 16, "3 eV": 10, "5 eV": 8.8}, "plasmonic_quality_−ε1/ε2_at_633_nm": 0.43, "colour_CIELAB": {"L*": 80, "a*": 2, "b*": 8, "C*": 9}, "sunlight_absorbed_by_an_opaque_piece_percent": 37, "daylight_through_a_10_nm_film_percent": 31, "width_of_hyperbolic_range_eV": 0.0, "absorption_of_a_small_sphere_in_water_um2_per_um3": {"400 to 700 nm": 21, "700 to 1350 nm": 4.9}, "mean_interband_ε2_from_800_to_2500_nm": 43}, "structure": {"cell": {"a": 7.535, "c": 11.005}, "sites": [["Hf", "6c", 0, 0, 0.3431], ["Ni", "6c", 0, 0, 0.1058], ["Be", "9d", 0.5, 0, 0.5], ["Be", "18f", 0.2815, 0, 0], ["Be", "18h", 0.1662, 0.8338, 0.1758]], "relaxed_in": "r²SCAN", "starting_structure": "a calculated one from the Open Quantum Materials Database"}, "ground_state": {"method": "r²SCAN", "program": "dft", "energy_above_hull_meV_per_atom": 15, "magnetic_order": "none"}, "notes_on_the_results": {"notes": ["The free electrons' plasma energy is 3.68 eV (3.4 across c and 4.1 along c). The plasmon is given for light polarised along c, where the crystal conducts best. That polarisation's ε₁ first rises through zero at 2.93 eV, but with an ε₂ of 8.0 that is too damped to count as a plasmon. The lowest zero that is sharp, or has little loss, is the plasmon at 19.58 eV.", "Up to 8 eV, the mean ε₂ of the transitions between bands has a local peak of 10 at 5.5 eV. For light polarised along c, the ε₂ of the transitions between bands is already over 1 at 0.3 eV, the lowest energy that is looked at, so no onset is given. A clear window, in which it stays under 1 just above the plasmon, is looked for only where the plasmon lies under 5 eV.", "At 633 nm, by axis, ε is −4.0 + 17i across c and −13 + 16i along c. Depending on the polarisation, it reflects 56% across c and 70% along c, a contrast of 14 points.", "The absorption of a small sphere of it in water has no strong, clear peak between 0.5 and 5 eV, but rises to 46 μm² per μm³ by 5 eV. The sphere's plasmon needs ε₁ near −3.5 and a small ε₂.", "From 2.93 eV to 3.72 eV, ε₁ is negative for one polarisation and positive for another, and that is the widest of several such stretches. But to count as hyperbolic it has to be larger in size than ε₂ in both, and no such range is 0.05 eV wide. Within that stretch it comes nearest at 3.12 eV, where ε is −1.4 + 11i across c and 1.2 + 9.1i along c."]}, "run_times": {"this_property": ["r²SCAN single point with independent-particle optics (19 atoms, 400 k-points, 144 bands, k·p interpolation between the k-points): 1.9 min on 4 vCPUs (Intel Xeon)."]}}